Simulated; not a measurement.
{"series": "Responses to fields and strains: Hf0.5Zr0.5O2 with 2n La on cation sites, n Ce on cation sites and n anion vacancies, in a cell of 32 formula units, stress-free", "what_changes": "the number n", "about": "These values are gathered from the members' own records, and the series may have further members that aren't given here. A pair of members is compared in the methods that have both. The methods disagree on it if two put it in opposite orders, each by more than any stated margin, and it's otherwise too close to tell if one is within that margin. Signs are counted likewise. A percentage is null where the mean size is within the margin. Agreement between methods doesn't show that they're right.", "quantities": [{"quantity": "the polar phase's mean static permittivity", "methods_and_checks": ["DFT, for one domain at 0 K, from structures that the learned potential PET-MAD proposed. Each functional has its own relaxations. Against measurements, the static permittivity of stress-free cells in r²SCAN+rVV10 had errors of −31 to +145% (8 values) in HfO2 and its alloys and −11 to +27% (6 values) in ZrO2 and its alloys."], "members": [{"member": "n = 0 (Hf16Zr16O64)", "r²SCAN+rVV10": 22.9, "r²SCAN": 23.6, "PBEsol": 24.2, "LDA": 22.7, "HSE06": 22.7}, {"member": "n = 1 (Zr15Hf14La2CeO63)", "r²SCAN+rVV10": 24.9, "r²SCAN": 25.7, "PBEsol": 26.3, "LDA": 24.9, "HSE06": 24.8}, {"member": "n = 2 (Hf13Zr13La4Ce2O62)", "note": "In every method the polar cell lies 36 to 40% of the way from the pure phase to the tetragonal phase, so its piezoelectric constants can be far from an undistorted one's.", "r²SCAN+rVV10": 26.5, "r²SCAN": 27.7, "PBEsol": 28.1, "LDA": 25.9, "HSE06": 27.2}], "agreement": {"margin": 0.3, "all methods": {"on_each_member's_sign": {"agree": 3, "disagree": 0}, "on_each_pair's_order": {"agree": 3, "disagree": 0}}, "r²SCAN against r²SCAN+rVV10": {"on_each_member's_sign": {"agree": 3, "disagree": 0}, "on_each_pair's_order": {"agree": 3, "disagree": 0}, "mean_difference": 0.9, "mean_absolute_difference_as_percent_of_the_mean_size": 3.6, "mean_absolute_difference_in_changes_between_members_as_percent_of_their_mean_size": 13.9}, "PBEsol against r²SCAN+rVV10": {"on_each_member's_sign": {"agree": 3, "disagree": 0}, "on_each_pair's_order": {"agree": 3, "disagree": 0}, "mean_difference": 1.43, "mean_absolute_difference_as_percent_of_the_mean_size": 5.8, "mean_absolute_difference_in_changes_between_members_as_percent_of_their_mean_size": 8.3}, "LDA against r²SCAN+rVV10": {"on_each_member's_sign": {"agree": 3, "disagree": 0}, "on_each_pair's_order": {"agree": 3, "disagree": 0}, "mean_difference": -0.267, "mean_absolute_difference_as_percent_of_the_mean_size": 1.1, "mean_absolute_difference_in_changes_between_members_as_percent_of_their_mean_size": 16.7}, "HSE06 against r²SCAN+rVV10": {"on_each_member's_sign": {"agree": 3, "disagree": 0}, "on_each_pair's_order": {"agree": 3, "disagree": 0}, "mean_difference": 0.133, "mean_absolute_difference_as_percent_of_the_mean_size": 1.3, "mean_absolute_difference_in_changes_between_members_as_percent_of_their_mean_size": 25.0}}}, {"quantity": "the polar phase's e33, in C/m²", "methods_and_checks": ["DFT, for one domain at 0 K, from structures that the learned potential PET-MAD proposed. Each functional has its own relaxations. Signs are for an axis along the polarisation, as counted from the fluorite structure. This quantity wasn't checked against measurements in HfO2 or ZrO2."], "members": [{"member": "n = 0 (Hf16Zr16O64)", "r²SCAN+rVV10": -1.52, "r²SCAN": -1.37, "PBEsol": -1.44, "LDA": -1.61, "HSE06": -1.35}, {"member": "n = 1 (Zr15Hf14La2CeO63)", "r²SCAN+rVV10": -1.52, "r²SCAN": -1.37, "PBEsol": -1.39, "LDA": -1.55, "HSE06": -1.33}, {"member": "n = 2 (Hf13Zr13La4Ce2O62)", "note": "In every method the polar cell lies 36 to 40% of the way from the pure phase to the tetragonal phase, so its piezoelectric constants can be far from an undistorted one's.", "r²SCAN": -0.69, "PBEsol": -0.65, "LDA": -0.65, "HSE06": -0.87}]}, {"quantity": "the polar phase's d33 with its plane clamped, in pm/V", "methods_and_checks": ["DFT, for one domain at 0 K, from structures that the learned potential PET-MAD proposed. Each functional has its own relaxations. Signs are for an axis along the polarisation, as counted from the fluorite structure. This quantity wasn't checked against measurements in HfO2 or ZrO2."], "members": [{"member": "n = 0 (Hf16Zr16O64)", "r²SCAN+rVV10": -3.88, "r²SCAN": -3.48, "PBEsol": -3.82, "LDA": -4.16, "HSE06": -3.32}, {"member": "n = 1 (Zr15Hf14La2CeO63)", "r²SCAN+rVV10": -4.27, "r²SCAN": -3.85, "PBEsol": -4.01, "LDA": -4.25, "HSE06": -3.6}, {"member": "n = 2 (Hf13Zr13La4Ce2O62)", "note": "In every method the polar cell lies 36 to 40% of the way from the pure phase to the tetragonal phase, so its piezoelectric constants can be far from an undistorted one's.", "r²SCAN": -1.9, "PBEsol": -1.8, "LDA": -1.73, "HSE06": -2.33}]}, {"quantity": "the tetragonal phase's mean static permittivity", "methods_and_checks": ["DFT, for one domain at 0 K, from structures that the learned potential PET-MAD proposed. Each functional has its own relaxations. Against measurements, the static permittivity of stress-free cells in r²SCAN+rVV10 had errors of −31 to +145% (8 values) in HfO2 and its alloys and −11 to +27% (6 values) in ZrO2 and its alloys."], "members": [{"member": "n = 0 (Hf16Zr16O64)", "r²SCAN+rVV10": 60.2, "r²SCAN": 77.3, "PBEsol": 63.4, "LDA": 46.2, "HSE06": 62.9}, {"member": "n = 1 (Zr15Hf14La2CeO63)", "r²SCAN+rVV10": 42.3, "r²SCAN": 52.8, "PBEsol": 44.6, "LDA": 36.9, "HSE06": 50.9}, {"member": "n = 2 (Hf13Zr13La4Ce2O62)", "note": "In every method the tetragonal cell has distorted with the cell's own period, and only 26 to 46% of the Hf and Zr that could have eight bonds keep them. That can halve its permittivity.", "r²SCAN+rVV10": 31.6, "r²SCAN": 32.1, "PBEsol": 33.7, "LDA": 29.1, "HSE06": 30.4}], "agreement": {"margin": 0.5, "all methods": {"on_each_member's_sign": {"agree": 3, "disagree": 0}, "on_each_pair's_order": {"agree": 3, "disagree": 0}}, "r²SCAN against r²SCAN+rVV10": {"on_each_member's_sign": {"agree": 3, "disagree": 0}, "on_each_pair's_order": {"agree": 3, "disagree": 0}, "mean_difference": 9.37, "mean_absolute_difference_as_percent_of_the_mean_size": 21.0, "mean_absolute_difference_in_changes_between_members_as_percent_of_their_mean_size": 58.0}, "PBEsol against r²SCAN+rVV10": {"on_each_member's_sign": {"agree": 3, "disagree": 0}, "on_each_pair's_order": {"agree": 3, "disagree": 0}, "mean_difference": 2.53, "mean_absolute_difference_as_percent_of_the_mean_size": 5.7, "mean_absolute_difference_in_changes_between_members_as_percent_of_their_mean_size": 3.8}, "LDA against r²SCAN+rVV10": {"on_each_member's_sign": {"agree": 3, "disagree": 0}, "on_each_pair's_order": {"agree": 3, "disagree": 0}, "mean_difference": -7.3, "mean_absolute_difference_as_percent_of_the_mean_size": 16.3, "mean_absolute_difference_in_changes_between_members_as_percent_of_their_mean_size": 40.2}, "HSE06 against r²SCAN+rVV10": {"on_each_member's_sign": {"agree": 3, "disagree": 0}, "on_each_pair's_order": {"agree": 3, "disagree": 0}, "mean_difference": 3.37, "mean_absolute_difference_as_percent_of_the_mean_size": 9.3, "mean_absolute_difference_in_changes_between_members_as_percent_of_their_mean_size": 34.3}}}, {"quantity": "the monoclinic phase's mean static permittivity", "methods_and_checks": ["DFT, for one domain at 0 K, from structures that the learned potential PET-MAD proposed. Each functional has its own relaxations. Against measurements, the static permittivity of stress-free cells in r²SCAN+rVV10 had errors of −31 to +145% (8 values) in HfO2 and its alloys and −11 to +27% (6 values) in ZrO2 and its alloys."], "members": [{"member": "n = 0 (Hf16Zr16O64)", "r²SCAN+rVV10": 18.5, "r²SCAN": 18.8, "PBEsol": 19.4, "LDA": 18.5, "HSE06": 18.1}, {"member": "n = 1 (Zr15Hf14La2CeO63)", "r²SCAN+rVV10": 20.1, "r²SCAN": 20.7, "PBEsol": 21.1, "LDA": 19.8, "HSE06": 20.0}, {"member": "n = 2 (Hf13Zr13La4Ce2O62)", "r²SCAN+rVV10": 20.7, "r²SCAN": 21.3, "PBEsol": 21.6, "LDA": 20.3, "HSE06": 20.6}], "agreement": {"margin": 0.2, "all methods": {"on_each_member's_sign": {"agree": 3, "disagree": 0}, "on_each_pair's_order": {"agree": 3, "disagree": 0}}, "r²SCAN against r²SCAN+rVV10": {"on_each_member's_sign": {"agree": 3, "disagree": 0}, "on_each_pair's_order": {"agree": 3, "disagree": 0}, "mean_difference": 0.5, "mean_absolute_difference_as_percent_of_the_mean_size": 2.5, "mean_absolute_difference_in_changes_between_members_as_percent_of_their_mean_size": 13.6}, "PBEsol against r²SCAN+rVV10": {"on_each_member's_sign": {"agree": 3, "disagree": 0}, "on_each_pair's_order": {"agree": 3, "disagree": 0}, "mean_difference": 0.933, "mean_absolute_difference_as_percent_of_the_mean_size": 4.7, "mean_absolute_difference_in_changes_between_members_as_percent_of_their_mean_size": 4.5}, "LDA against r²SCAN+rVV10": {"on_each_member's_sign": {"agree": 3, "disagree": 0}, "on_each_pair's_order": {"agree": 3, "disagree": 0}, "mean_difference": -0.233, "mean_absolute_difference_as_percent_of_the_mean_size": 1.2, "mean_absolute_difference_in_changes_between_members_as_percent_of_their_mean_size": 18.2}, "HSE06 against r²SCAN+rVV10": {"on_each_member's_sign": {"agree": 3, "disagree": 0}, "on_each_pair's_order": {"agree": 3, "disagree": 0}, "mean_difference": -0.2, "mean_absolute_difference_as_percent_of_the_mean_size": 1.0, "mean_absolute_difference_in_changes_between_members_as_percent_of_their_mean_size": 13.6}}}]}